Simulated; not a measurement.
{"formula": "PbZrO3", "space_group": "Cm", "property": "lattice thermal conductivity", "of": {"temperature_K": 300}, "method": {"name": "the phonons' Boltzmann equation with three-phonon, four-phonon and isotope scattering, and wave-like tunnelling between branches, on forces from r²SCAN", "program": "The DFT code, phono3py 4.13 and FourPhonon 1.3, with our own scripts for the force constants", "known_error": "In our tests near 300 K, some in PBEsol, crystals that were too anharmonic for this method or had imaginary modes came out at 0.3 to 4 times the measured value."}, "notes": ["The crystal is taken as perfectly ordered, and any mixing of its elements on one kind of site, as in a solid solution, would usually lower the conductivity, and greatly if their masses differ widely.", "An element's sites are numbered in the order in which the structure lists them.", "Wavevectors q are in the reciprocal axes of the conventional cell.", "The vibrations are calculated without spin–orbit coupling, which can shift them with such heavy atoms.", "The remaining notes are on the crystal's structure and ground state.", "The gap in r²SCAN is typically 20 to 30% too narrow, by our tests.", "With spin–orbit coupling a gap in r²SCAN is usually too narrow, so it needn't be nearer the real one than the gap without."], "caution": "Some of these results are doubtful; see the notes after them.", "structure": {"cell": {"a": 8.392, "b": 8.266, "c": 4.203, "beta": 90.61}, "sites": [["Pb", "2a", 0, 0, 0], ["Pb", "2a", 0.4842, 0, 0.9489], ["Zr", "4b", 0.2134, 0.2504, 0.521], ["O", "2a", 0.1611, 0, 0.5524], ["O", "2a", 0.713, 0, 0.5792], ["O", "4b", 0.1873, 0.233, 0.0392], ["O", "4b", 0.4516, 0.2192, 0.5635]], "relaxed_in": "r²SCAN", "starting_structure": "a calculated one from the Alexandria database"}, "values": {"conductivity_W_per_m_K": null}, "ground_state": {"method": "r²SCAN", "program": "dft", "energy_above_hull_meV_per_atom": 38, "magnetic_order": "none"}, "notes_on_the_results": {"notes": ["The conductivity isn't settled, since at 300 K the calculated widths of its phonons are on average 18.2% of their frequencies, counting none as over 100%, and we trust this perturbation theory only up to 8%. Without four-phonon scattering, whose calculated rates are unsure once they are so high, the mean width would be 11.4%. The fitted force constants give no imaginary phonon.", "The solution itself came to 0.99 W/(m K), as a mean over directions. That and the figures below may be far off, and count as no values. In our tests, crystals that were too anharmonic mostly came out at 0.4 to 0.9 times their measured conductivities, but CuI at 4 times. The force constants were fitted to the forces in 142 randomly displaced supercells, with Born charges found by perturbation theory with r²SCAN.", "By direction, the solution came to 0.85 W/(m K) along a, 1.12 along b and 1.01 along c.", "The heat capacity is 2.38 MJ/(m³ K). In displacements as large as classical thermal motion's, the cubic forces are 15% of the harmonic ones. The strongest bonds set that figure, which says little of a loosely held atom. Over all the modes, most of which carry little heat, the phonons' widths are on average 18.2% of their frequencies, and would be 11.4% without four-phonon scattering. Four-phonon collisions make 27% of the scattering of those that carry the heat.", "Half of the heat is carried by phonons below 160 cm⁻¹, and nine tenths below 403, in a spectrum that reaches 787. Half is carried by free paths of over 0.50 nm, in modes that hold 11% of the heat capacity. Half is carried by phonons that are faster than 1.9 km/s, and half by those that live longer than 0.27 ps. These medians follow whichever modes still carry the heat, so more scattering can raise them.", "By frequency, in steps of 100 cm⁻¹ from zero, the shares of the heat are 29, 33, 23, 5, 4 and 3%, with 4% above 600. By branch, counted from the lowest at each wavevector, the first 6 carry 5, 8, 2, 6, 6 and 2%, and the other 24 together 72%.", "These are the 8 modes with the largest shares of the heat on this mesh of 770 wavevectors, each with its number of equivalent wavevectors, its frequency, speed and lifetime, and their joint share: branch 2 at q = (0, 0, 1/11), ×2, 19 cm⁻¹, 2.5 km/s, 8.9 ps, 2.2%; branch 4 at q = (0, 0, 1/11), ×2, 37 cm⁻¹, 4.5 km/s, 2.0 ps, 1.7%; branch 1 at q = (0, 1/7, 0), ×2, 16 cm⁻¹, 2.7 km/s, 5.5 ps, 1.2%; branch 4 at q = (0, 1/7, 1/11), ×4, 46 cm⁻¹, 3.5 km/s, 1.4 ps, 1.1%; branch 5 at q = (1/5, 1/7, −1/11), ×4, 56 cm⁻¹, 3.5 km/s, 1.4 ps, 1.1%; branch 2 at q = (0, 1/7, 1/11), ×4, 25 cm⁻¹, 2.3 km/s, 3.0 ps, 1.0%; branch 4 at q = (1/5, 0, 0), ×2, 37 cm⁻¹, 3.6 km/s, 1.2 ps, 0.7%; branch 10 at q = (0, 6/7, 5/11), ×4, 153 cm⁻¹, 3.5 km/s, 1.2 ps, 0.6%. The modes nearest Γ also stand for the longer waves that the mesh misses, so their shares, and those of the lowest frequencies, depend on the mesh. The four-phonon rates are sampled at random, so the lifetime and share of a mode that is scattered mostly that way can be far off.", "It would be 23% higher without four-phonon scattering, the same with one isotope of each element, and the same by relaxation times, which treat every collision as resisting the flow. Tunnelling between modes gives 64% of it, or 0.64 W/(m K), which is left out of the shares of the heat above. In grains of 100 nm, whose walls scatter every phonon, it is 0.99 W/(m K), or 100% as much. Of the heat in those grains, tunnelling aside, half is carried below 162 cm⁻¹ and nine tenths below 405, and the lowest three branches carry 14%. With the bulk crystal's tunnelling, the conductivity within such a grain is 0.85 W/(m K) along a, 1.12 along b and 0.99 along c. Tunnelling isn't calculated again for the mean values without four-phonon scattering, with one isotope of each element and in grains, but is held at 0.64 W/(m K).", "By the fitted force constants, the lowest optical mode at Γ is 14 cm⁻¹, moving the atoms mostly along b, with 59% of its kinetic energy on Pb (57% on Pb2), 30% on O (18% on O3) and 11% on Zr; and the lowest mode of the waves that double the cell, at q = (1, 0, 1/2), is 25 cm⁻¹, with 86% of its kinetic energy on Pb (45% on Pb1 and 41% on Pb2). Under 40 cm⁻¹ the fit can be off by tens of cm⁻¹, and can hide a weak instability.", "At 300 K its phonons are strongly damped. Heat then also shifts their frequencies, which is left out, and can change the value by a third or more.", "In its harmonic spectrum, by frozen waves, a mode at Γ or on the zone's boundary is too soft, beside the calculation's noise, to be sure of its frequency or that it's real."]}, "run_times": {"this_property": ["Drawing of randomly displaced supercells: 1 s on 4 vCPUs (AMD EPYC).", "r²SCAN single point, 118 runs: from 11 s (30 atoms, 6 k-points) to 35 s (50 atoms, 6 k-points) on 4 vCPUs (AMD EPYC), summing to 43 min.", "r²SCAN single point, 28 runs: from 9 s (40 atoms, 12 k-points) to 17 s (50 atoms, 2×2×2 k-mesh) on 16 vCPUs (AMD EPYC), summing to 5.7 min.", "r²SCAN DFPT permittivity and Born charges with their ground state (10 atoms, 64 k-points, further k-points of its own for the field's response): 17 s on 16 vCPUs (AMD EPYC).", "phono3py and FourPhonon, phonon Boltzmann transport with three-phonon scattering and randomly sampled four-phonon processes, after a fit of force constants to given forces (10 atoms, 770 three-phonon q-points): 6.8 min on 16 vCPUs (AMD EPYC).", "Together these used 6.3 vCPU-hours."]}}